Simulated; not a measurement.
{"formula": "V7Co6", "space_group": "R-3m", "property": "magnetic ground state among collinear orders", "method": {"name": "r²SCAN", "program": "dft", "known_error": "On metals of V to Ni other than oxides and halides in our tests, it told rightly whether a magnet has a net moment or is an antiferromagnet in 82 of 96, made strong magnets' net moments 14% too large on average, and gave moments to 13 of 22 that have no magnetic order. Its competing phases and elements may have used any of our builds. Put on one zero, their energies agreed within 0.13 meV per atom in nine of ten, but about one magnetic run in fifty ended in another state."}, "notes": ["The moments are spins alone, and a site's is that within a sphere whose radius is about 0.4 of its atom's shortest bond.", "A label such as V1 counts that element's sites, in the structure's order.", "r²SCAN puts the magnetic metals Cr, Fe and Co too low in energy beside many of their compounds, so one that has been made can seem unstable, most of all where that element is among its competing phases.", "Plain r²SCAN's moments in the antiferromagnetic metals that we tested were about right where the measured ones are large, but 1 to 2 μB too high where those are about 2 μB or less. Plain r²SCAN also gives moments, small or large, to many metals that have no magnetic order."], "caution": "Some of these results are doubtful; see the notes after them.", "structure": {"cell": {"a": 4.689, "c": 24.018}, "sites": [["V", "3a", 0, 0, 0], ["V", "6c", 0, 0, 0.1652], ["V", "6c", 0, 0, 0.3518], ["V", "6c", 0, 0, 0.4536], ["Co", "18h", 0.163, 0.837, 0.7444]], "relaxed_in": "r²SCAN", "starting_structure": "a calculated one from the Open Quantum Materials Database"}, "values": {"magnetic_order": "antiferromagnetic", "kind_of_order_is_decided_in_this_method": true, "net_moment_μB_per_formula_unit": 0.0, "site_moments_μB": {"V1": [0.12, -0.12], "V2": [0.05, -0.05], "V3": [0.93, -0.93], "V4": [0.07, -0.07], "Co": [0.34, -0.34, 0.13, -0.13]}, "list_of_orders": [{"order": "the ground state's order (spins opposed in half of the Co–V3 pairs at 2.74 Å, 2/3 of the V3–V3 pairs at 2.85 Å and none at 7.11 Å)", "energy_meV_per_magnetic_atom": -5.5}, {"order": "parallel spins (0.1 μB on Co)", "energy_meV_per_magnetic_atom": 0}, {"order": "spins opposed in all of the V3–V3 pairs at 2.85 Å and all at 7.11 Å (0.6 μB on V and no moment on Co)", "energy_meV_per_magnetic_atom": 37}]}, "ground_state": {"method": "r²SCAN", "program": "dft", "energy_above_hull_meV_per_atom": 73}, "notes_on_the_results": {"notes": ["By their coarse meshes of k-points, the list's energies can be several meV off.", "Spins are opposed in 2/3 of the V3–V3 pairs at 2.85 Å. The spins form alternating (110) layers, 2.3 Å apart.", "This is the lowest state found from 15 collinear starts. The list's distances and energies, per magnetic atom, are from rougher runs with fewer k-points, on the structure relaxed from parallel spins. With the two compared states relaxed and with the full k-points, this state lies 9.1 meV per magnetic atom below parallel spins. The list leaves out further states, from +38 up. The atoms that count as magnetic here are 2/7 of the V.", "In its magnetic order, a distortion strains the crystal by up to 0.2% and shifts atoms by up to 0.02 Å, which is averaged out in the structure that is given."]}}